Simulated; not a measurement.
{"formula": "MgBr2", "space_group": "P-3m1", "property": "relaxed structure and ground state", "method": {"name": "revPBE+D3", "program": "dft", "in_general": "The crystal is relaxed with density functional theory in a plane-wave PAW code, using revPBE+D3, with spin. That is revPBE, a GGA functional, with the D3(BJ) correction for dispersion forces. DFT starts from a learned potential's guess (PET-MAD or PET-OMat) where that lies near the starting structure, and from the starting structure too where the guess goes far. A few collinear magnetic orders are tried wherever a moment survives, and the relaxation keeps the starting symmetry unless such an order lowers it. All this is at 0 K, for perfectly ordered crystals, without zero-point energy, spin–orbit coupling or a Hubbard U."}, "structure": {"cell": {"a": 3.805, "c": 6.193}, "sites": [["Mg", "1a", 0, 0, 0], ["Br", "2d", "1/3", "2/3", 0.2451]], "relaxed_in": "revPBE+D3", "starting_structure": "a calculated one from the Materials Project", "before_relaxation": {"space_group": "P-3m1", "cell": {"a": 3.857, "c": 6.402}, "sites": [["Mg", "1a", 0, 0, 0], ["Br", "2d", "1/3", "2/3", 0.2335]]}}, "values": {"volume_Å3_per_atom": 25.89, "density_g_per_cm3": 3.94, "formation_energy_eV_per_atom": -1.534, "band_gap_eV": 4.56, "least_direct_gap_eV": 4.56, "magnetic_order": "none"}, "measured": ["Measured at an unlisted temperature: a = 3.810 Å and c = 6.260 Å (Wyckoff, Crystal Structures, volume 1, 1963; COD 9009107). The relaxed volume is 1.3% smaller. Only the cell is compared, since that entry's coordinates are uncertain."], "notes_on_the_results": {"notes": ["Relaxed MgBr₂: space group P-3m1, 3 atoms in the primitive cell, 25.89 Å³ per atom, 3.94 g/cm³", "Neighbours: Mg has 6 Br at 2.67 Å [MgBr₆ octahedron]. Br has 3 Mg at 2.67 Å. The shortest Mg–Mg distance is 3.81 Å.", "The strongest bonds, judged by their lengths, form layers, and the shortest contact between those is Br–Br at 3.85 Å.", "Formation energy: −1.534 eV per atom, from hcp Mg (space group P6_3/mmc) and solid Br₂ (space group Cmce).", "Magnetism: no moments survive from a start with parallel spins.", "Band gap (revPBE+D3): 4.56 eV, direct, at Γ."]}, "run_times": {"this_calculation": ["revPBE+D3 single point (3 atoms, 144 k-points, spin-polarised): 3 s on 4 vCPUs (AMD EPYC).", "revPBE+D3 relaxation, 2 runs (3 atoms): 4 s (144 k-points, 6 steps) and 4 s (576 k-points, 3 steps) on 4 vCPUs (AMD EPYC).", "revPBE+D3 single point with band energies, 2 runs (3 atoms, 144 k-points): 2 s (bands at 4 k-points) and 3 s (bands at 125 k-points) on 4 vCPUs (AMD EPYC).", "s-dftd3, D3 dispersion energies at several volumes (3 atoms): 1 s on 4 vCPUs (AMD EPYC).", "Together these used 68 vCPU-seconds."]}}